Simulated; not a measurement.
{"formula": "Sr3SbN", "space_group": "Pm-3m", "property": "electronic permittivity and Born charges", "method": {"name": "HSE06 perturbation theory, with the ions held, on the structure from r²SCAN+rVV10", "program": "dft", "known_error": "In our tests of HSE06 on 19 crystals without moments, the electronic permittivity was typically 2% from the measured one, and at worst 35% too low."}, "notes": ["The indices and the reflectance, at normal incidence, hold well below the gap and above the vibrations, and the polarisability is by Clausius and Mossotti's relation.", "Tensors have x along a and y in the plane of a and b, and a Born tensor is that of the atom at its site's listed position, with a row for each direction of the field.", "The structure's stability wasn't tested in HSE06.", "The values leave out spin–orbit coupling.", "The remaining notes are on the crystal's structure and ground state.", "Without spin–orbit coupling, a narrow gap in r²SCAN+rVV10 of a compound of Sb, Te, Hg or Tl can be too wide as well as too narrow."], "caution": "Some of these results are doubtful; see the notes after them.", "structure": {"cell": {"a": 5.163}, "sites": [["Sr", "3c", 0, 0.5, 0.5], ["Sb", "1a", 0, 0, 0], ["N", "1b", 0.5, 0.5, 0.5]], "relaxed_in": "r²SCAN+rVV10", "starting_structure": "a calculated one from the Materials Project"}, "values": {"electronic_permittivity": 7.85, "refractive_index": 2.8, "principal_refractive_indices": [2.801, 2.801, 2.801], "birefringence": 0.0, "reflectance_below_the_gap": 0.225, "electronic_polarisability_Å3_per_formula_unit": 22.8, "electronic_permittivity_tensor": [[7.85, 0, 0], [0, 7.85, 0], [0, 0, 7.85]], "born_charges_e": [{"site": "Sr", "mean": 2.47, "tensor": [[2.5, 0, 0], [0, 2.46, 0], [0, 0, 2.46]]}, {"site": "Sb", "mean": -3.18}, {"site": "N", "mean": -4.24}]}, "ground_state": {"method": "r²SCAN+rVV10", "program": "dft", "energy_above_hull_meV_per_atom": 0, "magnetic_order": "none"}, "notes_on_the_results": {"notes": ["Where the gap without exact exchange is narrow or closed, as it is here, HSE06's electronic permittivity can be far off.", "The remaining notes are on the crystal's structure and ground state.", "Learned potentials relaxed some other structures of this formula and put them higher, and DFT didn't calculate them, so one may still be lower."]}, "run_times": {"this_property": ["HSE06 single point (5 atoms, 54 k-points): 18 s on 16 vCPUs (Intel Xeon).", "HSE06 DFPT permittivity and Born charges with their ground state (5 atoms, 54 k-points, 768-point k-mesh for the field's response in a reduced basis, 3×3×3 k-mesh for the exact exchange in that response): 3.1 min on 16 vCPUs (AMD EPYC).", "Together these used 55 vCPU-minutes."]}}